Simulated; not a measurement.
{"formula": "BaAg2SnSeS3", "space_group": "P1", "property": "point defect", "of": {"defect": "La on Ba's site"}, "method": {"name": "HSE06 supercell at one k-point, with the atoms held where r²SCAN+rVV10 left them after a search in PBEsol, and corrected for its size", "program": "VASP 6.6.1, with our DFT code for the band gap and the permittivities, and pydefect 0.10.1 for the correction"}, "notes": ["Charges from +1 to −1 were calculated, in a supercell of 48 atoms whose images lie 10.9 Å apart. There, at one mean-value k-point, away from Γ, VASP relaxed twelve defect structures with PBEsol, and then, with r²SCAN+rVV10, the best at each charge that the defect held. A relaxation stops, often at its first step in the second functional, once it is predicted to gain under 4 meV more in the first or 8 meV in the second, and that gain is counted. One that runs out of steps may have up to 50 meV left. The size correction (after Kumagai and Oba) uses a static permittivity of 10.1 to 14.6 by axis.", "Where La has a partly filled d or f shell, its levels are less sure, since its structures and spins come from semilocal functionals, and a hybrid too can misplace such a shell.", "This La has its usual valence at a charge of +1, so at −1 the last electrons may be trapped on the host's atoms beside it. Only the nearest neighbours are listed, so longer bonds may be left out.", "The remaining notes are on the crystal's structure and ground state.", "r²SCAN+rVV10 puts Cu's and Ag's filled d levels too high, so such a compound's gap is typically 0.6 to 1.1 eV too narrow, and can close."], "caution": "Some of these results are doubtful; see the notes after them.", "structure": {"cell": {"a": 6.4, "b": 6.44, "c": 6.487, "alpha": 115.2, "beta": 111.86, "gamma": 101.19}, "sites": [["Ag", "1a", 0, 0, 0], ["Ag", "1a", 0.3861, 0.356, 1.0005], ["Ba", "1a", 0.7019, 0.1931, 0.512], ["Sn", "1a", 0.1956, 0.6853, 0.4907], ["Se", "1a", 0.2312, 0.7214, 0.9069], ["S", "1a", 0.1741, 0.0612, 0.5101], ["S", "1a", 0.5612, 0.6531, 0.4849], ["S", "1a", 0.8306, 0.3162, 0.105]], "relaxed_in": "r²SCAN+rVV10", "starting_structure": "a calculated one from the Open Quantum Materials Database"}, "values": {"host_band_gap_eV": 1.21}, "ground_state": {"method": "r²SCAN+rVV10", "program": "our DFT code", "energy_above_hull_meV_per_atom": 4, "magnetic_order": "none"}, "notes_on_the_results": {"notes": ["VASP then ran HSE06 on four of the defect's structures and on the perfect cell, with the atoms held. Those are the states that were stable in r²SCAN or might become so, with any other spin that lay lowest in PBEsol but that neither of the two could hold, and the hybrid hasn't tested any other charge. The valence-band top is the perfect cell's highest level, moved by r²SCAN's step from its k-point to the true top, and the gap of 1.2 eV is HSE06's by our DFT code. These values leave out spin–orbit coupling, which hardly changes the ground state's gap.", "As the Fermi level rises through the gap, the defect's charge seems to go from +1 to −1. (+1/−1) isn't settled: at a charge of 0, the study in r²SCAN, with self-interaction taken out, traps its electron, and the hybrid binds it less than that study does, and by under 0.6 eV if at all, on a structure from that study. Whatever that state's energy, the charges +1 and −1 cross 0.97 eV above the valence-band top and 0.24 eV below the conduction-band bottom, so the donor level is at least that deep. The charge of −1 may not be stable at all, since the state at a charge of 0 may lie lower.", "Counting from the valence-band top, the study from r²SCAN+rVV10's energies, in the same gap, has (+1/−1) at 0.81 eV.", "At a charge of +1, it has 6 S at 3.11 to 3.15 Å, 2 Se at 3.20 to 3.25 Å and 4 Ag at 3.82 to 4.02 Å, where Ba had 6 S at 3.30 to 3.38 Å, 2 Se at 3.35 Å and 4 Ag at 3.87 to 4.00 Å. At a charge of −1, it has 6 S at 2.83 to 3.21 Å, 2 Se at 3.09 to 3.24 Å and 4 Ag at 3.81 to 3.89 Å, where Ba had 6 S at 3.30 to 3.38 Å, 2 Se at 3.35 Å and 4 Ag at 3.87 to 4.00 Å, and one S atom has moved 1.0 Å off its site.", "These further numbers aren't settled. A state at a charge of 0 isn't counted, since a carrier is bound less than in r²SCAN with its self-interaction taken out. If it is counted, then by HSE06's own states, at +1, 0 and −1, (+1/0) lies 0.05 eV inside the conduction band."], "on_the_method": {"known_error": "Twenty donors' levels were 0.13 eV from measured ones on average, but the eight deeper than 0.1 eV were 0.3 off and the worst 1.2."}}, "run_times": {"this_property": ["Our DFT code, r²SCAN single point (8 atoms, 4×4×4 k-mesh): 13 s on 4 vCPUs (AMD EPYC).", "Our DFT code, r²SCAN single point (8 atoms, 6×6×6 k-mesh): 13 s on 16 vCPUs (AMD EPYC).", "Our DFT code, r²SCAN single point with band energies (8 atoms, 5×5×5 k-mesh, bands at 373 k-points): 24 s on 16 vCPUs (AMD EPYC).", "Our DFT code, r²SCAN single point with band energies, 2 runs (8 atoms, 5×5×5 k-mesh): 21 s (bands at 15 k-points) and 25 s (bands at 30 k-points) on 4 vCPUs (AMD EPYC).", "Our DFT code, HSE06 single point with band energies (8 atoms, 100 k-points, bands at 2 k-points): 5.1 min on 16 vCPUs (AMD EPYC).", "Our DFT code, r²SCAN single point with band energies (8 atoms, 5×5×5 k-mesh, bands at 4 k-points): 26 s on 4 vCPUs (AMD EPYC).", "Our DFT code, r²SCAN DFPT Γ-point phonons, permittivity and Born charges with their ground state (8 atoms, 5×5×5 k-mesh, further k-points of its own for the field's response): 73 s on 16 vCPUs (AMD EPYC).", "pydefect, finite-size charge corrections, 19 runs: 2 to 3 s each on 4 vCPUs (AMD EPYC), summing to 46 s.", "Its runs, timed or not, include those on the perfect crystal, and the semilocal search for the defect's structures."]}}